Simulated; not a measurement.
{"formula": "KUBr5", "space_group": "C2/c", "property": "effective masses", "method": {"name": "r²SCAN+U without spin–orbit coupling or phonons, as the bare bands' conductivity masses, averaged over each edge's carriers at 300 K", "program": "The DFT code and BoltzTraP2 26.3.1"}, "notes": ["A carrier's mass is the harmonic mean over directions.", "The distance to the next band is the least at one k-point, among the states within 0.1 eV of the edge.", "The moments are held in their order, which a real crystal may have lost at 300 K. Another order, even of nearly the same energy, can halve or double a heavy mass.", "Values are capped at 50 mₑ. A heavier mass is only rough, and the interpolation's noise can make it far too light.", "These masses can depend strongly on the U, and with the same U two codes differed by a quarter in one of our tests. Real carriers in such a crystal may hop as small polarons, which are left out.", "In reality an actinide's 5f bands are much changed by spin–orbit coupling and by correlation, which are left out, so the figures for any edge that is made of them are only a rough guide.", "Coordinates of k are in the reciprocal axes of the conventional cell.", "The remaining notes are on the crystal's structure and ground state.", "The ground state's moments on uranium are the spins alone, without the orbital moments that spin–orbit coupling brings. The real moments on uranium, and their order, may be quite different, or they may vanish.", "In our tests on UO₂, CeO₂ and CeF₃, the gap in r²SCAN+U was about 1 to 3 eV too narrow (against the measured gaps in Chen and Kaltsoyannis, J. Phys. Chem. C 126, 11426, 2022; Lukens et al., Chemical Science, 2023; and Itoh et al., Journal of Luminescence, 2009).", "With spin–orbit coupling a gap in r²SCAN+U is usually too narrow, so it needn't be nearer the real one than the gap without.", "r²SCAN+U can choose the wrong magnetic order, or give one to a crystal that really has none."], "caution": "Some of these results are doubtful; see the notes after them.", "structure": {"cell": {"a": 12.604, "b": 8.614, "c": 11.315, "beta": 113.63}, "sites": [["K", "4e", 0, 0.4712, 0.25], ["U", "4a", 0, 0, 0], ["Br", "4e", 0, 0.0782, 0.25], ["Br", "8f", 0.0873, 0.2948, 1.0042], ["Br", "8f", 0.2176, 0.1167, 0.6236]], "relaxed_in": "r²SCAN+U (U = 1 eV on uranium)", "starting_structure": "a calculated one from the Alexandria database"}, "values": {"electron_mass_mₑ": "over 50", "electron_masses_by_direction_mₑ": {"along a": 33, "along b": "over 50", "normal to the ab plane": "over 50"}, "electron_density_of_states_mass_mₑ": 18, "effective_density_of_conduction_states_at_300_K_per_cm3": 1.9e+21, "conduction_bottom_at": "zone-boundary point k = (0.5, 0.5, 0)", "distance_to_the_next_conduction_band_of_its_spin_eV": 0.23, "hole_mass_mₑ": 18, "hole_masses_by_direction_mₑ": {"along b": 11, "along a": 15, "normal to the ab plane": "over 50"}, "hole_density_of_states_mass_mₑ": 8.9, "effective_density_of_valence_states_at_300_K_per_cm3": 6.7e+20, "valence_top_at": "zone-boundary point k = (0, 0, 0.5)", "distance_to_the_next_valence_band_of_its_spin_eV": 0.0}, "ground_state": {"method": "r²SCAN+U", "program": "dft", "energy_above_hull_meV_per_atom": 39, "magnetic_order": "antiferromagnetic", "kind_of_order_is_decided_in_this_method": false}, "notes_on_the_results": {"notes": ["Electrons, whose edge lies at the zone-boundary point k = (0.5, 0.5, 0): 32.8 mₑ along a, 70 along b and 47000 normal to the ab plane, with a harmonic mean of 67. Their density-of-states mass, with all bands and valleys, is 17.8 mₑ. At the edge's own wavevector, the next band of its spin lies 0.28 eV higher. Among the states within 0.1 eV of the edge, that vertical distance falls to about 0.23 eV.", "Holes, whose edge lies at the zone-boundary point k = (0, 0, 0.5): 11.2 mₑ along b, 14.6 along a and 110 normal to the ab plane, with a harmonic mean of 18.0. Their density-of-states mass, with all bands and valleys, is 8.90 mₑ. At the edge's own wavevector, the next band of its spin lies 0.11 eV lower. Among the states within 0.1 eV of the edge, that vertical distance falls to zero.", "HSE06 puts the valence top at Γ, so the holes' masses may differ from these.", "The gap of these bands, 1.86 eV, is well under HSE06's, 3.21, so their edges may be other states than the real ones, or have other shapes.", "The remaining notes are on the crystal's structure and ground state.", "The magnetic order is undecided, since the lowest states are too close to rank with confidence.", "The gap depends on the order: in r²SCAN+U and on the same k-points, another state, with a net moment of 2.0 μB per formula unit, has a gap that is 0.14 eV narrower."], "on_the_method": {"known_error": "We have no test on magnets or on bands as narrow as its electrons' and holes', whose masses depend strongly on the functional and the U, and whose real carriers often hop as small polarons."}}, "run_times": {"this_property": ["r²SCAN+U single point with band energies, 4 runs (14 atoms, 75 k-points, spin-polarised): from 63 s (bands at 50 k-points) to 5.7 min (bands at 320 k-points) on 16 vCPUs, summing to 12 min.", "BoltzTraP2, band interpolation and Boltzmann transport (14 atoms, 10 bands, 111 irreducible k-points): 2 s on 4 vCPUs (AMD EPYC).", "Together these used 3.3 vCPU-hours."]}}